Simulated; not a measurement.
{"formula": "YPdAl3", "space_group": "Pnma", "property": "plasma frequency and Fermi velocity", "method": {"name": "r²SCAN", "program": "The DFT code and BoltzTraP2 26.3.1", "known_error": "In our tests on 28 metals, its plasma frequencies missed the measured ones by 13% in the median and were mostly too high, most of all in the magnets Fe and FeSn, at 1.7 and 2.6 times the measured."}, "notes": ["BoltzTraP2 interpolated the bands from 256 irreducible k-points. The sums over the Fermi surface are at 300 K, without spin–orbit coupling. The plasma frequency is Drude's, unscreened. All electrons are taken to have one mean free path λ, which isn't calculated. Correlations that make electrons heavier are left out."], "values": {"plasma_frequency_eV": 3.75, "rms_fermi_velocity_1e5_m_per_s": 5.32, "resistivity_times_mean_free_path_1e-16_ohm_m2": 19.6, "lowest_plasma_frequency_eV": 2.16, "highest_plasma_frequency_eV": 5.3, "resistivity_times_mean_free_path_along_best_axis_1e-16_ohm_m2": 10.0, "resistivity_times_mean_free_path_along_worst_axis_1e-16_ohm_m2": 52.7}, "structure": {"cell": {"a": 8.307, "b": 4.167, "c": 10.842}, "sites": [["Y", "4c", 0.1851, 0.25, 0.0112], ["Pd", "4c", 0.1043, 0.25, 0.3581], ["Al", "4c", 0.0626, 0.25, 0.5892], ["Al", "4c", 0.3576, 0.25, 0.7175], ["Al", "4c", 0.3874, 0.25, 0.2921]], "relaxed_in": "r²SCAN", "starting_structure": "a calculated one from the Alexandria database"}, "ground_state": {"method": "r²SCAN", "program": "dft", "energy_above_hull_meV_per_atom": 43, "magnetic_order": "none"}, "notes_on_the_results": {"notes": ["The plasma frequency is 5.30 eV along b, 3.10 along a and 2.16 along c, with a root mean square of 3.75. On their own k-mesh, these sums have 0.36 states per eV and atom at the Fermi level.", "The resistivity times λ is 10.0 × 10⁻¹⁶ Ω m² along b, 29.5 along a and 52.7 along c, with a harmonic mean of 19.6."]}, "run_times": {"this_property": ["r²SCAN single point with band energies, 5 runs (20 atoms, 120 k-points): from 11 s (bands at 46 k-points) to 31 s (bands at 320 k-points) on 16 vCPUs (AMD EPYC), summing to 98 s.", "BoltzTraP2, band interpolation and Boltzmann transport, 3 runs (20 atoms): from 3 s (11 bands, 46 irreducible k-points) to 4 s (12 bands, 256 irreducible k-points) on 4 vCPUs (AMD EPYC), summing to 10 s.", "Together these used 27 vCPU-minutes."]}}